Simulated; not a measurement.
{"formula": "Cr8O21", "space_group": "P-1", "property": "band gap", "method": {"name": "HSE06, without phonons or spin–orbit coupling", "program": "dft", "known_error": "In our tests on 44 magnetic insulators of 3d metals, HSE06 missed the measured gap, mostly an edge of absorption, by 0.7 eV on average, and was usually too wide."}, "notes": ["Whether the gap is direct is judged in the zone of the magnetic cell, which is twice as large as the crystal's primitive cell and folds its bands.", "Excitations within a partly filled d shell can absorb light far below this gap.", "The remaining notes are on the crystal's structure and ground state.", "r²SCAN+U can choose the wrong magnetic order, or give one to a crystal that really has none."], "structure": {"cell": {"a": 5.343, "b": 6.605, "c": 12.252, "alpha": 74.7, "beta": 89.04, "gamma": 77.05}, "sites": [["Cr", "2i", 0.1344, 0.3856, 0.2449], ["Cr", "2i", 0.2059, 0.166, 0.6012], ["Cr", "2i", 0.2362, 0.763, 0.0246], ["Cr", "2i", 0.3658, 0.6379, 0.5758], ["O", "1a", 0, 0, 0], ["O", "2i", 0.062, 0.7263, 0.4763], ["O", "2i", 0.1528, 0.5826, 0.703], ["O", "2i", 0.1156, 0.5503, 0.1061], ["O", "2i", 0.1485, 0.1429, 0.7288], ["O", "2i", 0.2373, 0.1447, 0.2455], ["O", "2i", 0.3353, 0.931, 0.5791], ["O", "2i", 0.3173, 0.7122, 0.9094], ["O", "2i", 0.3293, 0.4529, 0.3238], ["O", "2i", 0.4145, 0.3395, 0.5582], ["O", "2i", 0.4774, 0.7851, 0.087]], "relaxed_in": "r²SCAN+U (U = 1 eV on Cr)", "starting_structure": "a calculated one from the Materials Project"}, "values": {"band_gap_eV": 2.6, "gap_type": "indirect", "least_direct_gap_eV": 2.69, "sizes_of_the_largest_moments_within_atomic_spheres_μB": {"Cr": 2.33}}, "ground_state": {"method": "r²SCAN+U", "program": "dft", "energy_above_hull_meV_per_atom": 38, "band_gap_eV": 1.5, "magnetic_order": "antiferromagnetic"}, "run_times": {"this_property": ["HSE06 single point with band energies (58 atoms, 6 k-points, bands at 4 k-points, spin-polarised): 93 s on 32 vCPUs (AMD EPYC)."]}}